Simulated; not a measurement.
{"series": "Core levels of the products of the adsorption of NF3 on H-ended (100) faces", "what_changes": "the semiconductor", "about": "These values are gathered from the members' own records, and the series may have further members that aren't given here. A pair of members is compared in the methods that have both. The methods disagree on it if two put it in opposite orders, each by more than any stated margin, and it's otherwise too close to tell if one is within that margin. Signs are counted likewise. A percentage is null where the mean size is within the margin. Agreement between methods doesn't show that they're right.", "quantities": [{"quantity": "F 1s binding energy from the clean face's vacuum level, in eV", "methods_and_checks": ["Plane-wave PAW DFT in VASP 6.6.1, as the difference of total energies with and without a core hole, corrected on a surface for the hole's periodic images. Each functional takes the same structure, which r²SCAN+rVV10 in our DFT code relaxed, mostly from a learned potential's proposal. Each element's binding energies are tied to one measured line, so the functionals' agreement on their size shows little, and it's their changes between members that test them. The runs have a frozen core, and on our test molecules r²SCAN's 2p shifts of Al, Si, P and S were on average 6 to 7% larger than all-electron PySCF's, by up to 0.6 eV, and some metals' were off by as large a share or more. A small shift whose initial- and final-state parts nearly cancel can be off by a larger one. A member with unlike atoms of an element gives the sort that its note names. Unless the quantity names an element, that atom can be of another element from one member to the next, as the one that binds comes first. Outside metals each face has its own zero, its vacuum level, so a change of binding energy between faces includes that of their potentials, and spectra wouldn't show it as it stands. Members can differ in their site and coverage, and their own records have the known errors."], "members": [{"member": "Si(100)-(2×1), with one H on each dimer atom", "note": "1s of F, bonded to Si of the surface", "r²SCAN": 690.96, "HSE06": 690.87, "PBEsol": 690.87}, {"member": "Si₀.₅Ge₀.₅(100)-(2×1), with one H on each dimer atom", "note": "1s of F, bonded to Si of the surface", "r²SCAN": 690.31, "HSE06": 690.19, "PBEsol": 690.23}, {"member": "Ge(100)-(2×1), with one H on each dimer atom", "note": "1s of F, bonded to Ge of the surface", "r²SCAN": 688.9, "HSE06": 688.79, "PBEsol": 688.88}], "agreement": {"margin": 0.1, "all methods": {"on_each_member's_sign": {"agree": 3, "disagree": 0}, "on_each_pair's_order": {"agree": 3, "disagree": 0}}, "HSE06 against r²SCAN": {"on_each_member's_sign": {"agree": 3, "disagree": 0}, "on_each_pair's_order": {"agree": 3, "disagree": 0}, "mean_difference": -0.107, "mean_absolute_difference_as_percent_of_the_mean_size": 0.0, "mean_absolute_difference_in_changes_between_members_as_percent_of_their_mean_size": 1.5}, "PBEsol against r²SCAN": {"on_each_member's_sign": {"agree": 3, "disagree": 0}, "on_each_pair's_order": {"agree": 3, "disagree": 0}, "mean_difference": -0.0633, "mean_absolute_difference_as_percent_of_the_mean_size": 0.0, "mean_absolute_difference_in_changes_between_members_as_percent_of_their_mean_size": 3.4}}}, {"quantity": "shift from free NF3's F bonded to N, in eV", "methods_and_checks": ["Plane-wave PAW DFT in VASP 6.6.1, as the difference of total energies with and without a core hole, corrected on a surface for the hole's periodic images. Each functional takes the same structure, which r²SCAN+rVV10 in our DFT code relaxed, mostly from a learned potential's proposal. Each element's binding energies are tied to one measured line, so the functionals' agreement on their size shows little, and it's their changes between members that test them. The runs have a frozen core, and on our test molecules r²SCAN's 2p shifts of Al, Si, P and S were on average 6 to 7% larger than all-electron PySCF's, by up to 0.6 eV, and some metals' were off by as large a share or more. A small shift whose initial- and final-state parts nearly cancel can be off by a larger one. A member with unlike atoms of an element gives the sort that its note names. Unless the quantity names an element, that atom can be of another element from one member to the next, as the one that binds comes first. Outside metals each face has its own zero, its vacuum level, so a change of binding energy between faces includes that of their potentials, and spectra wouldn't show it as it stands. Members can differ in their site and coverage, and their own records have the known errors."], "members": [{"member": "Si(100)-(2×1), with one H on each dimer atom", "note": "1s of F, bonded to Si of the surface; counted from free NF3's F bonded to N", "r²SCAN": -3.84, "HSE06": -3.98, "PBEsol": -3.9}, {"member": "Si₀.₅Ge₀.₅(100)-(2×1), with one H on each dimer atom", "note": "1s of F, bonded to Si of the surface; counted from free NF3's F bonded to N", "r²SCAN": -4.49, "HSE06": -4.66, "PBEsol": -4.54}, {"member": "Ge(100)-(2×1), with one H on each dimer atom", "note": "1s of F, bonded to Ge of the surface; counted from free NF3's F bonded to N", "r²SCAN": -5.89, "HSE06": -6.06, "PBEsol": -5.89}], "agreement": {"margin": 0.1, "all methods": {"on_each_member's_sign": {"agree": 3, "disagree": 0}, "on_each_pair's_order": {"agree": 3, "disagree": 0}}, "HSE06 against r²SCAN": {"on_each_member's_sign": {"agree": 3, "disagree": 0}, "on_each_pair's_order": {"agree": 3, "disagree": 0}, "mean_difference": -0.16, "mean_absolute_difference_as_percent_of_the_mean_size": 3.4, "mean_absolute_difference_in_changes_between_members_as_percent_of_their_mean_size": 1.5}, "PBEsol against r²SCAN": {"on_each_member's_sign": {"agree": 3, "disagree": 0}, "on_each_pair's_order": {"agree": 3, "disagree": 0}, "mean_difference": -0.0367, "mean_absolute_difference_as_percent_of_the_mean_size": 0.8, "mean_absolute_difference_in_changes_between_members_as_percent_of_their_mean_size": 2.9}}}, {"quantity": "N 1s binding energy from the clean face's vacuum level, in eV", "methods_and_checks": ["Plane-wave PAW DFT in VASP 6.6.1, as the difference of total energies with and without a core hole, corrected on a surface for the hole's periodic images. Each functional takes the same structure, which r²SCAN+rVV10 in our DFT code relaxed, mostly from a learned potential's proposal. Each element's binding energies are tied to one measured line, so the functionals' agreement on their size shows little, and it's their changes between members that test them. The runs have a frozen core, and on our test molecules r²SCAN's 2p shifts of Al, Si, P and S were on average 6 to 7% larger than all-electron PySCF's, by up to 0.6 eV, and some metals' were off by as large a share or more. A small shift whose initial- and final-state parts nearly cancel can be off by a larger one. A member with unlike atoms of an element gives the sort that its note names. Unless the quantity names an element, that atom can be of another element from one member to the next, as the one that binds comes first. Outside metals each face has its own zero, its vacuum level, so a change of binding energy between faces includes that of their potentials, and spectra wouldn't show it as it stands. Members can differ in their site and coverage, and their own records have the known errors."], "members": [{"member": "Si(100)-(2×1), with one H on each dimer atom", "note": "1s of N in FN, bonded to F, and to 2 Si of the surface; its own record has a doubt. Its energy was slow to settle, probably as electrons drifted into a level that the hole pulls down, so every functional's value may include some or all of that transfer.", "r²SCAN": 403.74, "HSE06": 404.04, "PBEsol": 403.79}, {"member": "Si₀.₅Ge₀.₅(100)-(2×1), with one H on each dimer atom", "note": "1s of N in F2N, bonded to 2 F, and to Ge of the surface; its own record has a doubt. Its energy was slow to settle, probably as electrons drifted into a level that the hole pulls down, so every functional's value may include some or all of that transfer.", "r²SCAN": 406.39, "HSE06": 406.65, "PBEsol": 406.43}, {"member": "Ge(100)-(2×1), with one H on each dimer atom", "note": "1s of N in F2N, bonded to 2 F, and to Ge of the surface; its own record has a doubt. Its energy was slow to settle, probably as electrons drifted into a level that the hole pulls down, so every functional's value may include some or all of that transfer.", "r²SCAN": 406.34, "HSE06": 406.6, "PBEsol": 406.4}], "agreement": {"margin": 0.1, "all methods": {"on_each_member's_sign": {"agree": 3, "disagree": 0}, "on_each_pair's_order": {"agree": 2, "disagree": 0, "too_close_to_tell": 1}}, "HSE06 against r²SCAN": {"on_each_member's_sign": {"agree": 3, "disagree": 0}, "on_each_pair's_order": {"agree": 2, "disagree": 0, "too_close_to_tell": 1}, "mean_difference": 0.273, "mean_absolute_difference_as_percent_of_the_mean_size": 0.1, "mean_absolute_difference_in_changes_between_members_as_percent_of_their_mean_size": 1.5}, "PBEsol against r²SCAN": {"on_each_member's_sign": {"agree": 3, "disagree": 0}, "on_each_pair's_order": {"agree": 2, "disagree": 0, "too_close_to_tell": 1}, "mean_difference": 0.05, "mean_absolute_difference_as_percent_of_the_mean_size": 0.0, "mean_absolute_difference_in_changes_between_members_as_percent_of_their_mean_size": 0.8}}}, {"quantity": "shift from free NF3's N bonded to 3 F, in eV", "methods_and_checks": ["Plane-wave PAW DFT in VASP 6.6.1, as the difference of total energies with and without a core hole, corrected on a surface for the hole's periodic images. Each functional takes the same structure, which r²SCAN+rVV10 in our DFT code relaxed, mostly from a learned potential's proposal. Each element's binding energies are tied to one measured line, so the functionals' agreement on their size shows little, and it's their changes between members that test them. The runs have a frozen core, and on our test molecules r²SCAN's 2p shifts of Al, Si, P and S were on average 6 to 7% larger than all-electron PySCF's, by up to 0.6 eV, and some metals' were off by as large a share or more. A small shift whose initial- and final-state parts nearly cancel can be off by a larger one. A member with unlike atoms of an element gives the sort that its note names. Unless the quantity names an element, that atom can be of another element from one member to the next, as the one that binds comes first. Outside metals each face has its own zero, its vacuum level, so a change of binding energy between faces includes that of their potentials, and spectra wouldn't show it as it stands. Members can differ in their site and coverage, and their own records have the known errors."], "members": [{"member": "Si(100)-(2×1), with one H on each dimer atom", "note": "1s of N in FN, bonded to F, and to 2 Si of the surface; counted from free NF3's N bonded to 3 F; its own record has a doubt. Its energy was slow to settle, probably as electrons drifted into a level that the hole pulls down, so every functional's value may include some or all of that transfer.", "r²SCAN": -10.47, "HSE06": -10.48, "PBEsol": -10.34}, {"member": "Si₀.₅Ge₀.₅(100)-(2×1), with one H on each dimer atom", "note": "1s of N in F2N, bonded to 2 F, and to Ge of the surface; counted from free NF3's N bonded to 3 F; its own record has a doubt. Its energy was slow to settle, probably as electrons drifted into a level that the hole pulls down, so every functional's value may include some or all of that transfer.", "r²SCAN": -7.82, "HSE06": -7.87, "PBEsol": -7.7}, {"member": "Ge(100)-(2×1), with one H on each dimer atom", "note": "1s of N in F2N, bonded to 2 F, and to Ge of the surface; counted from free NF3's N bonded to 3 F; its own record has a doubt. Its energy was slow to settle, probably as electrons drifted into a level that the hole pulls down, so every functional's value may include some or all of that transfer.", "r²SCAN": -7.87, "HSE06": -7.92, "PBEsol": -7.72}], "agreement": {"margin": 0.1, "all methods": {"on_each_member's_sign": {"agree": 3, "disagree": 0}, "on_each_pair's_order": {"agree": 2, "disagree": 0, "too_close_to_tell": 1}}, "HSE06 against r²SCAN": {"on_each_member's_sign": {"agree": 3, "disagree": 0}, "on_each_pair's_order": {"agree": 2, "disagree": 0, "too_close_to_tell": 1}, "mean_difference": -0.0367, "mean_absolute_difference_as_percent_of_the_mean_size": 0.4, "mean_absolute_difference_in_changes_between_members_as_percent_of_their_mean_size": 1.5}, "PBEsol against r²SCAN": {"on_each_member's_sign": {"agree": 3, "disagree": 0}, "on_each_pair's_order": {"agree": 2, "disagree": 0, "too_close_to_tell": 1}, "mean_difference": 0.133, "mean_absolute_difference_as_percent_of_the_mean_size": 1.5, "mean_absolute_difference_in_changes_between_members_as_percent_of_their_mean_size": 1.1}}}, {"quantity": "shift from the substrate's own line, of a surface atom that the species has changed, in eV", "methods_and_checks": ["Plane-wave PAW DFT in VASP 6.6.1, as the difference of total energies with and without a core hole, corrected on a surface for the hole's periodic images. Each functional takes the same structure, which r²SCAN+rVV10 in our DFT code relaxed, mostly from a learned potential's proposal. Each element's binding energies are tied to one measured line, so the functionals' agreement on their size shows little, and it's their changes between members that test them. The runs have a frozen core, and on our test molecules r²SCAN's 2p shifts of Al, Si, P and S were on average 6 to 7% larger than all-electron PySCF's, by up to 0.6 eV, and some metals' were off by as large a share or more. A small shift whose initial- and final-state parts nearly cancel can be off by a larger one. A member with unlike atoms of an element gives the sort that its note names. Unless the quantity names an element, that atom can be of another element from one member to the next, as the one that binds comes first. Outside metals each face has its own zero, its vacuum level, so a change of binding energy between faces includes that of their potentials, and spectra wouldn't show it as it stands. Members can differ in their site and coverage, and their own records have the known errors."], "members": [{"member": "Si(100)-(2×1), with one H on each dimer atom", "note": "2p3/2 of surface Si bonded to Si, and to 2 F and N of the species", "r²SCAN": 3.07, "HSE06": 3.07, "PBEsol": 2.74}, {"member": "Si₀.₅Ge₀.₅(100)-(2×1), with one H on each dimer atom", "note": "2p3/2 of surface Si bonded to H, Si and Ge, and to F of the species", "r²SCAN": 1.32, "HSE06": 1.32, "PBEsol": 1.15}, {"member": "Ge(100)-(2×1), with one H on each dimer atom", "note": "3d5/2 of surface Ge bonded to H and 2 Ge, and to F of the species", "r²SCAN": 0.98, "HSE06": 0.99, "PBEsol": 0.88}], "agreement": {"margin": 0.1, "all methods": {"on_each_member's_sign": {"agree": 3, "disagree": 0}, "on_each_pair's_order": {"agree": 3, "disagree": 0}}, "HSE06 against r²SCAN": {"on_each_member's_sign": {"agree": 3, "disagree": 0}, "on_each_pair's_order": {"agree": 3, "disagree": 0}, "mean_difference": 0.00333, "mean_absolute_difference_as_percent_of_the_mean_size": 0.2, "mean_absolute_difference_in_changes_between_members_as_percent_of_their_mean_size": 0.5}, "PBEsol against r²SCAN": {"on_each_member's_sign": {"agree": 3, "disagree": 0}, "on_each_pair's_order": {"agree": 3, "disagree": 0}, "mean_difference": -0.2, "mean_absolute_difference_as_percent_of_the_mean_size": 11.2, "mean_absolute_difference_in_changes_between_members_as_percent_of_their_mean_size": 11.0}}}]}